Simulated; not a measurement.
{"formula": "V2CoIrGe2", "space_group": "Pm", "property": "refractive index and optical absorption", "method": {"name": "r²SCAN by independent particles, moved to HSE06's gap, without excitons, local fields, phonons or spin–orbit coupling", "program": "dft"}, "notes": ["The onsets share the error of HSE06's gap. In our tests on eight compounds of Cr, Fe, Co or Ni without moments, HSE06's gap was always wider than the measured one, by 0.5 to 2.3 eV, about as much as it lay above plain r²SCAN's.", "The remaining notes are on the crystal's structure and ground state.", "r²SCAN puts the magnetic metals Cr, Fe and Co too low in energy beside many of their compounds, so one that has been made can seem unstable, most of all where that element is among its competing phases.", "In an intermetallic compound, boride, carbide or silicide of a transition metal, the gap in r²SCAN can be too wide as well as too narrow."], "caution": "Some of these results are doubtful; see the notes after them.", "values": {"refractive_index_at_long_wavelengths": 4.56, "electronic_permittivity": 20.8, "refractive_index_at_589_nm": 7.22, "refractive_index_at_589_nm_by_polarisation": {"along b": 7.18, "at 37° from c": 7.21, "at 47° from a": 7.28}, "birefringence_at_long_wavelengths": 0.051, "birefringence_at_589_nm": 0.098, "abbe_number": null, "onset_of_direct_absorption_at_1_per_μm_eV": 1.78, "onset_above_band_gap_eV": 0.42, "onset_of_direct_absorption_at_10_per_μm_eV": 2.08, "direct_absorption_at_589_nm_per_μm": 13, "efficiency_of_an_ideal_solar_cell_0.5_μm_thick_by_direct_absorption_percent": 22.6}, "structure": {"cell": {"a": 6.925, "b": 3.976, "c": 13.237, "beta": 99.64}, "sites": [["V", "1a", 0, 0, 0], ["V", "1a", 0.2393, 0, 0.7494], ["V", "1a", 0.4861, 0, 0.4845], ["V", "1a", 0.7524, 0, 0.2479], ["V", "1b", 0.2333, 0.5, 0.2461], ["V", "1b", 0.4777, 0.5, 0.9928], ["V", "1b", 0.738, 0.5, 0.7444], ["V", "1b", 0.9878, 0.5, 0.4848], ["Co", "1a", 0.0551, 0, 0.1848], ["Co", "1a", 0.2984, 0, 0.9333], ["Co", "1a", 0.8037, 0, 0.4266], ["Co", "1b", 0.2995, 0.5, 0.4252], ["Ir", "1a", 0.5485, 0, 0.6779], ["Ir", "1b", 0.0507, 0.5, 0.6796], ["Ir", "1b", 0.5531, 0.5, 0.1827], ["Ir", "1b", 0.8024, 0.5, 0.9346], ["Ge", "1a", 0.1166, 0, 0.3681], ["Ge", "1a", 0.3531, 0, 0.1172], ["Ge", "1a", 0.6008, 0, 0.8711], ["Ge", "1a", 0.8597, 0, 0.6062], ["Ge", "1b", 0.1239, 0.5, 0.8731], ["Ge", "1b", 0.358, 0.5, 0.6055], ["Ge", "1b", 0.6174, 0.5, 0.3736], ["Ge", "1b", 0.8795, 0.5, 0.1258]], "relaxed_in": "r²SCAN", "starting_structure": "a calculated one from the Open Quantum Materials Database"}, "ground_state": {"method": "r²SCAN", "program": "dft", "energy_above_hull_meV_per_atom": 26, "magnetic_order": "none"}, "notes_on_the_results": {"notes": ["The shift to HSE06's gap, of 0.73 eV, is probably set by d or f levels. It would then be false for the other transitions, and this spectrum far from the real one.", "Every transition is moved up by 0.73 eV, which makes the least direct gap 1.36 eV, as in HSE06. That is also its band gap.", "The transition across r²SCAN's least direct gap, at Γ, is weak: its Kane energy 2|p|²/m is 0.04 eV, as a mean over polarisations. That is summed over the 3 transitions within about 0.03 eV of the lowest. The first transition at that point whose mean Kane energy is 1 eV or more lies 0.88 eV higher.", "Direct absorption that is under 1 per μm, but can still matter in a thick piece, begins at the least direct gap of 1.36 eV.", "Some polarisation reaches 1 per μm at 1.64 eV, and at 1.87 eV all of them do, a spread of 0.23 eV. The first polarisation lies at 3° from c and the last perpendicular to the bc plane, 88° apart.", "Up to 8 eV, the mean ε₂, smoothed by 0.1 eV, has peaks of 47 at 2.5 eV and 21 at 4.7 eV.", "Light of 589 nm lies above the direct gap, so the index there is the real part of a complex one, which we haven't tested and which can change fast with the wavelength. The mean index doesn't rise from 656 nm to 486, where it is 6.05 and 5.91, so it has no Abbe number.", "Sunlight (AM1.5G) offers 34.3 mA/cm² above the band gap of 1.36 eV, of which a film 500 nm thick on a mirror, with no reflection at its front, absorbs 23.3. With only the radiative loss of a perfect absorber with that gap, a film's efficiency would be 22.6%. That is as uncertain as the absorption near the edge.", "The shift exceeds the gap that it corrects, so the strength of the absorption near the edge is uncertain. If p, d or f levels of Ir form a band edge, spin–orbit coupling mixes them, which can brighten a weak or forbidden transition, though not one that parity forbids, and can shrink the spread between polarisations.", "Spin–orbit coupling, which is left out, narrows the least direct gap by 0.05 eV, and may move the onsets by as much."], "on_the_method": {"known_error": "In our test on pyrite, in which so large a shift was set by d levels, this method put the edge of absorption over 1 eV too high."}}, "run_times": {"this_property": ["HSE06 single point with band energies (24 atoms, 40 k-points, bands at 6 k-points): 1.9 min on 16 vCPUs (AMD EPYC).", "r²SCAN single point with independent-particle optics (24 atoms, 100 k-points, 50-point k-mesh for the optics, 332 bands, k·p interpolation between the k-points): 72 s on 16 vCPUs (AMD EPYC).", "r²SCAN single point with independent-particle optics (24 atoms, 100 k-points, 1 k-point for the optics, 112 empty bands): 98 s on 16 vCPUs (AMD EPYC).", "Together these used 76 vCPU-minutes."]}}